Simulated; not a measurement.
{"formula": "Ba2AsTe4", "space_group": "P2_1/m", "property": "relaxed structure and formation energy", "method": {"name": "r²SCAN+rVV10", "program": "dft"}, "notes": ["A learned potential took the relaxation's first steps, and DFT finished it. No distortion of lower symmetry was looked for, except any that an order of spins or orbitals brings, so the crystal may be unstable against one.", "The values with spin–orbit coupling rest on a further run, with no atom moved. All the others leave it out.", "The hull is built from a list of measured and predicted phases of these elements, in the same method. Most of those were relaxed by a learned potential and then loosely by DFT, which in a few left the potential's cell as it was.", "The states at the Fermi level are averaged over about 0.1 eV.", "A label such as Ba1 counts that element's sites, in the structure's order.", "The formation energy is relative to bcc Ba, grey As and trigonal Te.", "Our list of phases has no other structure of this formula, so none was compared."], "structure": {"cell": {"a": 7.728, "b": 7.536, "c": 9.001, "beta": 105.63}, "sites": [["Ba", "2e", 0.2221, 0.25, 0.0434], ["Ba", "2e", 0.2886, 0.25, 0.5802], ["As", "2e", 0.7489, 0.25, 0.6819], ["Te", "2e", 0.6127, 0.25, 0.3495], ["Te", "2e", 0.6386, 0.25, 0.9565], ["Te", "4f", -0.0173, 0.5037, 0.7264]], "relaxed_in": "r²SCAN+rVV10", "before_relaxation": {"source": "a calculated one from the Alexandria database", "space_group": "P2_1/m", "cell": {"a": 7.589, "b": 7.637, "c": 9.772, "beta": 108.71}, "sites": [["Ba", "2e", 0.2376, 0.25, 0.0547], ["Ba", "2e", 0.2568, 0.25, 0.5685], ["As", "2e", 0.764, 0.25, 0.6896], ["Te", "2e", 0.6133, 0.25, 0.3889], ["Te", "2e", 0.6364, 0.25, 0.9256], ["Te", "4f", 0.0031, 0.511, 0.746]]}}, "values": {"formation_energy_eV_per_atom": -1.132, "energy_above_hull_meV_per_atom": 96, "cohesive_energy_eV_per_atom": 3.64, "band_gap_eV": 0.0, "states_at_fermi_level_per_eV_per_atom": 0.16, "unenhanced_sommerfeld_coefficient_mJ_per_K2_per_mol_of_atoms": 0.37, "density_g_per_cm3": 5.66, "volume_Å3_per_atom": 36.06, "magnetic_order": "none", "formation_energy_with_spin_orbit_eV_per_atom": -1.131, "band_gap_with_spin_orbit_eV": 0.0, "states_at_fermi_level_with_spin_orbit_per_eV_per_atom": 0.17, "dimensions_of_bonding": 3, "is_polar": false, "nearest_neighbours_Å": {"As–Te": 2.59, "Ba–As": 3.43, "Ba–Te": 3.47}, "neighbours": {"Ba1": "8 Te at 3.47 to 3.92 Å [1 more Te at 4.36 Å]", "Ba2": "1 As at 3.43 Å and 8 Te at 3.51 to 3.86 Å", "As": "4 Te (2 at 2.59, 1 at 2.82 and 1 at 2.89 Å) and 1 Ba at 3.43 Å", "Te1": "1 As at 2.89 Å and 4 Ba (1 at 3.50, 1 at 3.66 and 2 at 3.86 Å)", "Te2": "1 As at 2.82 Å and 4 Ba (1 at 3.51, 1 at 3.72 and 2 at 3.92 Å)", "Te3": "1 As at 2.59 Å and 4 Ba at 3.47 to 3.56 Å"}, "lowest_mixture_of_other_formulas": [{"formula": "BaTe2", "space_group": "I4/mcm", "share_of_atoms": 0.857, "formation_energy_eV_per_atom": -1.433, "structure_is_from": "the Materials Project"}, {"formula": "As", "share_of_atoms": 0.143}], "energy_above_that_mixture_meV_per_atom": 96}, "notes_on_the_results": {"notes": ["No moments survive from a start with parallel spins. The first, coarse run had moments, which died in the relaxation.", "Its electrons could fill whole bands, but these overlap the next by at least 1.43 eV."], "on_the_method": {"known_error": "On compounds with a large volume per atom in our tests, it missed measured formation enthalpies by 0.06 eV per atom and volumes by 1.7% on average. Its competing phases and elements may have used any of our builds. Put on one zero, their energies agreed within 0.13 meV per atom in nine of ten, but about one magnetic run in fifty ended in another state."}}, "run_times": {"relaxation_and_ground_state": ["The learned potential PET-MAD, first guess at the structure, which DFT may not use (14 atoms): 13 s on 4 vCPUs (AMD EPYC).", "r²SCAN+rVV10 single point, 3 runs (14 atoms): from 10 s (72 k-points, light settings) to 24 s (72 k-points, spin-polarised, light settings) on 16 vCPUs (Intel Xeon), summing to 47 s.", "r²SCAN+rVV10 relaxation, 3 runs (14 atoms): from 63 s (200 k-points, 5 steps) to 1.9 min (72 k-points, spin-polarised, 12 steps) on 16 vCPUs (Intel Xeon), summing to 4.7 min.", "r²SCAN+rVV10 single point with band energies (14 atoms, 96 k-points, bands at 160 k-points): 23 s on 16 vCPUs (Intel Xeon).", "r²SCAN+rVV10 single point with density of states (14 atoms, 40 k-points, 320-point k-mesh for the density of states): 27 s on 16 vCPUs (Intel Xeon).", "r²SCAN+rVV10+SOC single point with density of states (14 atoms, 40 k-points, 320-point k-mesh for the density of states): 83 s on 16 vCPUs (Intel Xeon).", "Together these used 2.1 vCPU-hours."]}}